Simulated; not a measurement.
{"material": "amorphous SiO₂/largely crystalline HfO₂ with an oxide layer of 50% B and 50% In", "family": "dipole layers between amorphous silica and largely crystalline hafnia", "design": {"dopant": "B", "codopant": "In", "share": 50}, "added_cations_1e14_per_cm2": {"B": 3.63, "In": 3.63}, "method": "Learned potentials made this structure. NEP89 quenched the two films, and PET-MAD relaxed them, and then, with every mass set to 25 u, melted the middle of the stack at 5000 K, held it at 3200 K for 4.5 ps, cooled it to 1400 K in 9 ps and then to 100 K, and relaxed it. r²SCAN at 500 eV (PAW, Γ point, dipole correction) then relaxed it for up to 12 steps, towards 0.12 eV/Å. Atoms tagged 0 stayed where the potentials put them, and those tagged 2 moved as one body. The undoped stacks' and crystalline oxides' values were calculated beforehand in the DFT code, with the same PAW files. A threshold shift is the vacuum step of a blank, which is the same stack with a layer of HfO₂, less this stack's.", "check_against_measurements": "This method missed its check: for six elements, differences between mean shifts were 0.32 V off, where 0.25 was allowed and predicting no change gives 0.44. That supports a large change's direction, and not its size. The other quantities are unchecked. No measured shift was compared for B. No measured shift was compared for In.", "limits": "There is no silicon channel, gate metal or fixed charge, and the layer was put at the interface by hand. The potentials have no explicit long-range electrostatics. PET-MAD's energies favour large dipoles more than r²SCAN's do, so it probably exaggerates differences between layers. The slab's free faces can set its gap. The melt's height is fixed by an assumed volume for each oxide, which the added thickness mostly repeats.", "note": "This is one small glass. Its step scatters from glass to glass by 0.6 to 1.2 V, depending on the layer, so only the mean of many is a prediction. A state's shares are as the DFT code divides it among the atoms, and another division would give other shares.", "zero_of_the_shifts": "The blank only adds HfO₂ to HfO₂, which should shift nothing, yet its vacuum step lies 0.26 ± 0.05 V from that of the stack with no layer, for an unknown cause. So the zero of these shifts is unsure by about that much, and those from the blank were mostly more negative than the measured ones. This layer's mean shift is negative from the blank and positive from the stack with no layer, so the calculation doesn't show which way it moves a threshold.", "threshold_shift_of_all_cells_V": {"mean": -0.071, "standard_error": 0.074, "cells": 126, "mean_from_the_stack_with_no_layer": 0.189}, "r2SCAN": {"vacuum_step_hafnia_less_silica_eV": -1.656, "slab_gap_eV": 3.431, "highest_filled_state_shares": {"Si": 0.0, "O": 0.95, "Hf": 0.04, "In": 0.01, "B": 0.0}, "lowest_empty_state_shares": {"Si": 0.03, "O": 0.52, "Hf": 0.11, "In": 0.32, "B": 0.02}, "threshold_shift_V": 0.183, "largest_force_left_eV_per_angstrom": 0.108, "dopants": {"B": {"effective_coordination_number": 2.7, "oxygen_bond_angstrom": 1.342, "share_of_its_oxygens_on_Si": 0.1, "share_of_its_oxygens_on_Hf": 0.8}, "In": {"effective_coordination_number": 4.31, "oxygen_bond_angstrom": 2.091, "share_of_its_oxygens_on_Si": 0.31, "share_of_its_oxygens_on_Hf": 0.69}}, "Si_O_Si_bridges": 44, "oxygens_on_one_Si": 8, "O_O_bonds": 0}, "structure_from_the_learned_potentials": {"cell_angstrom": [10.5, 10.5, 29.0], "elements": "Si Si O O O O O Si O O Si O O O Si O O O Si O O Si Si O O O O Si O O O O Si O Si O Si O Si O O O O O Si O Si Si Si O O Si Si O O O O O O Si O O O O O Si O Si Si O Si O O O O Hf O Hf Hf Hf O O O O O O Hf Hf Hf O O O Hf Hf Hf O O O O O Hf O O O O Hf Hf O O Hf O Hf O O O Hf Hf O O O Hf Hf O O Hf O Hf Hf O Hf O Hf O O O O O O O O O O O O O O In O B O O B O O O O In In In B O O O B", "tags": "00011101010000001100100100011011000111101101111110000000010110110001011022212212211211211212211211212222111122221212121212111122212211111111222211111111111111111111", "positions_angstrom": [[7.484, 8.54, 6.288], [7.099, 0.85, 6.276], [1.597, 6.34, 5.946], [10.406, 4.257, 15.118], [5.314, 4.312, 12.238], [10.166, 0.999, 17.66], [4.735, 9.194, 8.954], [1.77, 9.003, 11.727], [6.748, 2.186, 5.41], [10.128, 0.814, 11.269], [2.865, 2.581, 6.413], [6.34, 3.605, 7.521], [8.898, 7.745, 6.335], [1.711, 3.65, 5.976], [1.023, 4.974, 6.587], [5.766, 0.5, 7.176], [2.747, 5.163, 12.571], [8.072, 4.544, 11.955], [5.43, 6.338, 6.051], [4.28, 2.982, 5.773], [6.748, 2.495, 11.002], [6.027, 9.98, 8.427], [9.657, 0.68, 8.107], [10.423, 3.247, 11.423], [5.428, 6.012, 7.666], [2.886, 7.628, 7.902], [1.308, 4.886, 8.189], [3.699, 3.924, 12.119], [1.596, 6.229, 10.404], [9.919, 5.189, 6.395], [6.698, 0.254, 9.671], [0.081, 5.623, 12.46], [6.574, 5.019, 8.303], [10.076, 2.051, 8.901], [5.82, 3.424, 5.98], [1.818, 1.802, 10.204], [5.868, 1.181, 10.683], [3.323, 2.631, 12.999], [1.596, 6.158, 12.035], [6.456, 7.503, 5.622], [4.448, 1.447, 9.967], [9.737, 5.187, 9.995], [7.07, 8.876, 7.836], [1.945, 7.621, 12.6], [6.628, 4.088, 11.302], [6.446, 4.863, 9.892], [9.642, 4.666, 11.52], [5.426, 4.133, 16.597], [9.563, 9.834, 10.767], [3.097, 2.569, 8.012], [2.08, 8.963, 5.816], [1.762, 10.338, 6.647], [2.645, 7.499, 6.298], [8.332, 1.097, 7.296], [2.472, 10.2, 8.09], [7.482, 9.965, 5.476], [10.321, 6.966, 8.346], [2.687, 8.908, 10.375], [4.007, 6.961, 5.608], [0.539, 5.839, 9.263], [4.784, 0.19, 14.303], [2.395, 1.121, 5.892], [9.397, 9.979, 9.165], [3.466, 3.752, 10.493], [0.201, 0.15, 6.976], [9.241, 6.435, 7.225], [7.943, 5.784, 7.916], [0.244, 2.038, 10.405], [3.154, 8.936, 8.824], [8.339, 9.653, 11.775], [3.198, 2.413, 9.617], [5.884, 4.93, 5.324], [5.643, 4.171, 21.66], [5.645, 7.672, 21.653], [8.171, 0.678, 21.854], [8.437, 7.688, 19.006], [8.168, 7.676, 21.851], [4.386, 0.671, 23.237], [5.141, 0.985, 19.541], [9.636, 4.174, 23.249], [2.916, 7.668, 21.844], [6.503, 0.957, 18.03], [6.556, 3.992, 17.829], [0.396, 0.684, 21.656], [4.268, 6.005, 19.707], [1.691, 9.805, 19.637], [4.388, 4.169, 23.243], [10.248, 2.4, 16.157], [6.282, 1.051, 16.009], [5.676, 2.423, 23.617], [5.026, 9.786, 16.412], [0.392, 4.172, 21.666], [9.636, 7.675, 23.238], [3.029, 9.49, 17.845], [0.022, 4.416, 19.474], [3.237, 2.417, 23.672], [0.254, 8.82, 11.125], [4.079, 4.34, 17.526], [0.428, 9.426, 23.6], [9.509, 3.655, 17.665], [1.805, 9.422, 22.133], [0.394, 7.67, 21.655], [2.92, 0.675, 21.847], [3.238, 9.419, 23.658], [1.84, 9.632, 16.29], [0.024, 0.893, 19.588], [0.16, 8.504, 16.108], [3.876, 7.605, 17.651], [8.487, 5.93, 23.671], [9.64, 0.676, 23.24], [5.647, 0.682, 21.658], [1.801, 2.422, 22.146], [6.616, 7.452, 17.943], [5.676, 9.423, 23.605], [0.725, 6.583, 15.588], [7.052, 5.924, 22.142], [2.693, 2.78, 17.974], [8.168, 4.175, 21.863], [6.688, 2.519, 20.01], [3.238, 5.924, 23.668], [5.427, 7.74, 19.572], [7.055, 9.426, 22.141], [1.467, 4.443, 17.931], [9.307, 2.44, 19.879], [7.974, 2.52, 18.312], [9.736, 9.213, 14.647], [4.385, 7.669, 23.232], [1.8, 5.919, 22.145], [8.489, 9.425, 23.669], [5.466, 4.405, 19.619], [0.427, 5.926, 23.617], [7.052, 2.426, 22.148], [4.45, 9.523, 19.516], [1.497, 5.702, 20.119], [6.794, 5.981, 20.063], [4.16, 2.768, 19.583], [9.385, 5.98, 19.317], [3.592, 0.92, 18.028], [7.086, 9.007, 20.002], [1.825, 2.235, 16.14], [8.489, 2.424, 23.676], [5.676, 5.923, 23.609], [0.428, 2.421, 23.619], [2.917, 4.171, 21.86], [5.699, 5.352, 15.634], [5.581, 0.415, 12.078], [9.08, 0.153, 13.417], [5.277, 2.697, 15.866], [0.297, 5.417, 15.351], [9.959, 9.188, 19.528], [1.465, 2.33, 19.638], [4.823, 9.496, 15.071], [1.988, 10.256, 12.693], [7.029, 0.564, 14.048], [4.924, 8.272, 14.576], [8.094, 1.905, 16.243], [1.99, 1.396, 13.937], [2.568, 6.147, 18.454], [5.482, 7.258, 16.256], [0.744, 8.846, 19.221], [1.253, 7.978, 18.289], [10.391, 1.528, 14.295], [9.119, 8.19, 17.246], [5.835, 0.37, 13.37]]}, "structure_after_r2SCAN": {"cell_angstrom": [10.5, 10.5, 29.0], "elements": "Si Si O O O O O Si O O Si O O O Si O O O Si O O Si Si O O O O Si O O O O Si O Si O Si O Si O O O O O Si O Si Si Si O O Si Si O O O O O O Si O O O O O Si O Si Si O Si O O O O Hf O Hf Hf Hf O O O O O O Hf Hf Hf O O O Hf Hf Hf O O O O O Hf O O O O Hf Hf O O Hf O Hf O O O Hf Hf O O O Hf Hf O O Hf O Hf Hf O Hf O Hf O O O O O O O O O O O O O O In O B O O B O O O O In In In B O O O B", "tags": "00011101010000001100100100011011000111101101111110000000010110110001011022212212211211211212211211212222111122221212121212111122212211111111222211111111111111111111", "positions_angstrom": [[7.484, 8.54, 6.288], [7.099, 0.85, 6.276], [1.597, 6.34, 5.946], [10.539, 3.942, 14.928], [5.307, 4.316, 12.228], [10.194, 0.66, 17.451], [4.735, 9.194, 8.954], [1.781, 8.907, 11.686], [6.748, 2.186, 5.41], [10.116, 0.727, 11.209], [2.865, 2.581, 6.413], [6.34, 3.605, 7.521], [8.898, 7.745, 6.335], [1.711, 3.65, 5.976], [1.023, 4.974, 6.587], [5.766, 0.5, 7.176], [2.73, 5.093, 12.593], [8.068, 4.516, 11.956], [5.43, 6.338, 6.051], [4.28, 2.982, 5.773], [6.731, 2.476, 11.036], [6.027, 9.98, 8.427], [9.657, 0.68, 8.107], [10.388, 3.185, 11.422], [5.428, 6.012, 7.666], [2.886, 7.628, 7.902], [1.308, 4.886, 8.189], [3.709, 3.883, 12.11], [1.592, 6.18, 10.412], [9.919, 5.189, 6.395], [6.728, 0.281, 9.631], [0.079, 5.556, 12.464], [6.574, 5.019, 8.303], [10.076, 2.051, 8.901], [5.82, 3.424, 5.98], [1.817, 1.777, 10.207], [5.87, 1.175, 10.644], [3.37, 2.568, 12.963], [1.591, 6.086, 12.037], [6.456, 7.503, 5.622], [4.451, 1.448, 9.939], [9.74, 5.154, 9.993], [7.07, 8.876, 7.836], [1.927, 7.554, 12.601], [6.622, 4.075, 11.305], [6.454, 4.836, 9.888], [9.632, 4.617, 11.51], [5.531, 3.774, 16.369], [9.576, 9.746, 10.683], [3.097, 2.569, 8.012], [2.08, 8.963, 5.816], [1.762, 10.338, 6.647], [2.645, 7.499, 6.298], [8.332, 1.097, 7.296], [2.472, 10.2, 8.09], [7.482, 9.965, 5.476], [10.321, 6.966, 8.346], [2.714, 8.822, 10.363], [4.007, 6.961, 5.608], [0.532, 5.826, 9.262], [4.795, -0.137, 14.14], [2.395, 1.121, 5.892], [9.41, 9.931, 9.097], [3.455, 3.742, 10.486], [0.201, 0.15, 6.976], [9.241, 6.435, 7.225], [7.943, 5.784, 7.916], [0.238, 1.987, 10.405], [3.154, 8.936, 8.824], [8.345, 9.488, 11.656], [3.189, 2.404, 9.611], [5.884, 4.93, 5.324], [5.781, 3.807, 21.41], [5.783, 7.307, 21.403], [8.308, 0.314, 21.604], [8.574, 7.307, 18.748], [8.305, 7.312, 21.601], [4.524, 0.307, 22.987], [5.236, 0.629, 19.325], [9.774, 3.81, 22.999], [3.054, 7.304, 21.594], [6.605, 0.568, 17.839], [6.651, 3.605, 17.597], [0.534, 0.32, 21.406], [4.395, 5.657, 19.461], [1.822, 9.445, 19.422], [4.526, 3.805, 22.993], [10.302, 2.094, 15.976], [6.348, 0.693, 15.842], [5.814, 2.059, 23.367], [5.08, 9.425, 16.225], [0.53, 3.807, 21.416], [9.774, 7.31, 22.988], [3.177, 9.124, 17.598], [0.147, 4.054, 19.25], [3.375, 2.053, 23.422], [0.28, 8.75, 11.055], [4.186, 4.018, 17.294], [0.566, 9.062, 23.35], [9.562, 3.328, 17.478], [1.942, 9.058, 21.883], [0.532, 7.306, 21.406], [3.058, 0.31, 21.597], [3.375, 9.055, 23.408], [1.972, 9.328, 16.065], [0.141, 0.522, 19.357], [0.338, 8.143, 15.861], [4.011, 7.232, 17.387], [8.624, 5.565, 23.421], [9.778, 0.311, 22.991], [5.785, 0.317, 21.408], [1.938, 2.057, 21.896], [6.752, 7.102, 17.677], [5.814, 9.058, 23.355], [0.973, 6.233, 15.363], [7.19, 5.56, 21.892], [2.827, 2.435, 17.772], [8.306, 3.81, 21.613], [6.798, 2.157, 19.782], [3.376, 5.56, 23.419], [5.563, 7.379, 19.315], [7.193, 9.062, 21.891], [1.564, 4.072, 17.677], [9.423, 2.052, 19.681], [8.081, 2.13, 18.114], [9.866, 8.857, 14.435], [4.523, 7.305, 22.982], [1.938, 5.554, 21.895], [8.627, 9.061, 23.419], [5.59, 4.065, 19.386], [0.564, 5.562, 23.367], [7.19, 2.061, 21.898], [4.576, 9.157, 19.269], [1.638, 5.328, 19.862], [6.93, 5.627, 19.801], [4.274, 2.432, 19.357], [9.529, 5.619, 19.112], [3.708, 0.574, 17.809], [7.227, 8.632, 19.75], [1.902, 1.89, 15.963], [8.626, 2.06, 23.426], [5.814, 5.559, 23.359], [0.566, 2.057, 23.37], [3.054, 3.806, 21.61], [5.843, 4.971, 15.391], [5.579, 0.305, 11.967], [9.128, -0.13, 13.343], [5.33, 2.323, 15.677], [0.494, 5.083, 15.142], [10.093, 8.823, 19.273], [1.583, 1.963, 19.389], [4.871, 9.155, 14.876], [2.036, 10.169, 12.611], [7.056, 0.188, 13.911], [5.017, 7.949, 14.353], [8.162, 1.559, 16.036], [2.093, 1.242, 13.862], [2.692, 5.782, 18.184], [5.62, 6.882, 15.985], [0.884, 8.494, 18.979], [1.407, 7.648, 18.032], [10.431, 1.257, 14.141], [9.315, 7.757, 17.003], [5.853, 0.099, 13.232]]}, "run_times": ["melt and quench of 2 cells with the learned potential PET-MAD, 64 runs (164 atoms): 2,041 to 6,182 s each on 4 vCPUs (AMD EPYC, Intel Xeon).", "r²SCAN relaxation, 128 runs (164 atoms): 115 to 1,090 s each on 16 vCPUs (AMD EPYC, Intel Xeon).", "HSE06 single point, 4 runs (164 atoms): 442 to 849 s each on 16 vCPUs (AMD EPYC, Intel Xeon)."]}